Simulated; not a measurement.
{"formula": "ZrSb4O12", "space_group": "I4/mmm", "property": "elastic stiffness", "method": {"name": "r²SCAN, from the stresses under strains of about 1% with the atoms relaxed, at 0 K", "program": "dft", "known_error": "In our tests of r²SCAN on semiconductors and insulators without moments, the bulk modulus was typically 6% from the measured one (167 crystals), and the shear modulus 4%, mostly too high (57)."}, "notes": ["The constants are the independent ones, in Voigt's notation, with x along a and y in the plane of a and b.", "The first three moduli are a polycrystal's, as Hill's means of Reuss's and Voigt's bounds, and they give the sound speeds and the Debye temperature. The hydrostatic bulk modulus is a single crystal's, in the limit of zero pressure. The minimum conductivity is Cahill's estimate of what vibrations alone would carry in the same solid fully disordered, at high temperature, and isn't the crystal's.", "An elastically stable crystal can still have unstable vibrations.", "The values leave out spin–orbit coupling.", "The remaining notes are on the crystal's structure and ground state.", "The gap in r²SCAN is typically 20 to 30% too narrow, by our tests."], "values": {"bulk_modulus_GPa": 163, "shear_modulus_GPa": 107, "young_modulus_GPa": 263, "poisson_ratio": 0.23, "elastically_stable": true, "elastic_constants_GPa": {"C11": 331, "C12": 99.8, "C13": 47.1, "C33": 419, "C44": 85.7, "C66": 88.1}, "density_g_per_cm3": 5.86, "hydrostatic_bulk_modulus_GPa": 163, "bulk_modulus_bounds_GPa": [163, 163], "shear_modulus_bounds_GPa": [102, 111], "universal_anisotropy_index": 0.43, "bulk_over_shear_modulus": 1.53, "young_moduli_along_x_y_z_GPa": [299, 299, 409], "linear_compressibilities_along_x_y_z_per_TPa": [2.11, 2.11, 1.91], "longitudinal_sound_speed_km_per_s": 7.22, "transverse_sound_speed_km_per_s": 4.27, "mean_sound_speed_km_per_s": 4.73, "debye_temperature_K": 601, "minimum_lattice_thermal_conductivity_W_per_m_K": 1.6}, "structure": {"cell": {"a": 7.705, "c": 7.358}, "sites": [["Zr", "2a", 0, 0, 0], ["Sb", "8f", 0.25, 0.25, 0.25], ["O", "8h", 0.3035, 0.3035, 0], ["O", "16n", 0, 0.2344, 0.1803]], "relaxed_in": "r²SCAN", "starting_structure": "a calculated one from the Alexandria database"}, "ground_state": {"method": "r²SCAN", "program": "dft", "energy_above_hull_meV_per_atom": 74, "magnetic_order": "none"}, "run_times": {"this_property": ["r²SCAN relaxation in a fixed cell for the elastic constants, 5 runs (17 atoms, 5×5×5 k-mesh): from 6 s (2 steps) to 19 s (4 steps) on 16 vCPUs (AMD EPYC), summing to 64 s."]}}